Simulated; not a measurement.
{"formula": "NiPdGe", "space_group": "P-62m", "property": "relaxed structure and formation energy", "method": {"name": "r²SCAN", "program": "dft", "known_error": "On alloys and other crystals with few anions or none in our tests, it missed measured formation enthalpies by 0.05 eV per atom and volumes by 1.5% on average. Its competing phases and elements may have used any of our builds. Put on one zero, their energies agreed within 0.13 meV per atom in nine of ten, but about one magnetic run in fifty ended in another state."}, "notes": ["A learned potential took the relaxation's first steps, and DFT finished it. No distortion of lower symmetry was looked for, except any that an order of spins or orbitals brings, so the crystal may be unstable against one.", "The hull is built from a list of measured and predicted phases of these elements, in the same method. Most of those were relaxed by a learned potential and then loosely by DFT, which in a few left the potential's cell as it was.", "In our tests the cohesive energies of 22 transition metals missed by 0.4 eV per atom on average, and a compound carries its elements' errors in proportion.", "The states at the Fermi level are averaged over about 0.1 eV.", "A label such as Ge1 counts that element's sites, in the structure's order."], "values": {"formation_energy_eV_per_atom": -0.395, "energy_above_hull_meV_per_atom": 42, "cohesive_energy_eV_per_atom": 4.61, "band_gap_eV": 0.0, "states_at_fermi_level_per_eV_per_atom": 0.26, "unenhanced_sommerfeld_coefficient_mJ_per_K2_per_mol_of_atoms": 0.62, "density_g_per_cm3": 9.84, "volume_Å3_per_atom": 13.37, "magnetic_order": "none", "dimensions_of_bonding": 3, "is_polar": false, "nearest_neighbours_Å": {"Ni–Ge": 2.37, "Pd–Ge": 2.51}, "neighbours": {"Ni": "4 Ge (2 at 2.37 and 2 at 2.38 Å), 2 Ni at 2.72 Å and 6 Pd (2 at 2.79 and 4 at 2.84 Å)", "Pd": "5 Ge (1 at 2.51 and 4 at 2.61 Å) and 6 Ni (2 at 2.79 and 4 at 2.84 Å)", "Ge1": "6 Ni at 2.38 Å and 3 Pd at 2.51 Å", "Ge2": "3 Ni at 2.37 Å and 6 Pd at 2.61 Å"}, "shortest_distances_of_other_pairs_Å": {"Pd–Pd": 3.28, "Ge–Ge": 3.59}, "lowest_mixture_of_other_formulas": [{"formula": "Pd2Ge", "space_group": "P-62m", "share_of_atoms": 0.5, "formation_energy_eV_per_atom": -0.522, "structure_is_from": "the Materials Project"}, {"formula": "Ni5Ge3", "space_group": "C2/c", "share_of_atoms": 0.333, "formation_energy_eV_per_atom": -0.27, "structure_is_from": "the Materials Project"}, {"formula": "Ni3Ge", "space_group": "Pm-3m", "share_of_atoms": 0.167, "formation_energy_eV_per_atom": -0.244, "structure_is_from": "the Materials Project"}], "energy_above_that_mixture_meV_per_atom": -4}, "measured": ["Measured on GeNiPd (PbFCl type, P4/nmm): density 9.74 g/cm³ (X-ray density, X-ray diffraction)."], "structure": {"cell": {"a": 6.224, "c": 3.586}, "sites": [["Ni", "3f", 0.2524, 0, 0], ["Pd", "3g", 0.5964, 0, 0.5], ["Ge", "1b", 0, 0, 0.5], ["Ge", "2c", "1/3", "2/3", 0]], "relaxed_in": "r²SCAN", "before_relaxation": {"source": "a calculated one from the Alexandria database", "space_group": "P-62m", "cell": {"a": 6.261, "c": 3.661}, "sites": [["Ni", "3f", 0.2515, 0, 0], ["Pd", "3g", 0.5946, 0, 0.5], ["Ge", "1b", 0, 0, 0.5], ["Ge", "2c", "1/3", "2/3", 0]]}}, "notes_on_the_results": {"notes": ["The formation energy is relative to ferromagnetic fcc Ni, fcc Pd (ferromagnetic in r²SCAN, unlike the real metal; the moments lower that metal by about 10 meV per Pd atom) and diamond Ge.", "The crystal lies 42 meV per atom above another structure of this formula, one from the Materials Project in space group P4/nmm. That structure has a formation energy of −0.437 eV per atom and 13.5 Å³ per atom, and is listed with 6 atoms in its primitive cell. On its own mesh of k-points, that structure's gap is zero in r²SCAN. The Materials Project or the COD lists a sample in that space group.", "The relaxed crystal is itself among the listed phases, one built by analogy with a form of NiPdSi.", "No lower state came from starting with parallel spins.", "Its electrons could fill whole bands, but these overlap the next by at least 1.08 eV."]}, "run_times": {"relaxation_and_ground_state": ["The learned potential PET-OMat, first guess at the structure, which DFT may not use (9 atoms): 10 s on 4 vCPUs (AMD EPYC).", "r²SCAN single point, 5 runs (9 atoms): from 8 s (360 k-points, light settings) to 22 s (896 k-points) on 4 vCPUs, summing to 74 s.", "r²SCAN relaxation (9 atoms, 360 k-points, 5 steps): 21 s on 4 vCPUs (Intel Xeon).", "r²SCAN relaxation (9 atoms, 896 k-points, 5 steps): 13 s on 16 vCPUs (AMD EPYC).", "r²SCAN single point with band energies (9 atoms, 539 k-points, bands at 180 k-points): 13 s on 16 vCPUs (AMD EPYC).", "Together these used 14 vCPU-minutes."]}}